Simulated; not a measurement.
{"formula": "CoMnSe2", "space_group": "P-4m2", "property": "one free layer's structure and bands, and the energy to peel it off the crystal", "method": {"name": "r²SCAN+rVV10", "program": "dft", "known_error": "Layers with moments or a Hubbard U are all but untested against measurement, and in our tests of r²SCAN+rVV10 on others its exfoliation energies lay within the wide scatter of measurements for three crystals and 35% under the one measurement for a fourth, and of gapless layers only graphene has been compared, whose work function it put 0.3 eV too low."}, "notes": ["The layer's values leave out spin–orbit coupling.", "The free layer keeps the order of spins that it has within the crystal, and no other was tried.", "r²SCAN can give a metal moments that the real one lacks, so the layer's may be false, and so may the bands that it has with them.", "The shortest contact between the crystal's layers is Se–Se.", "The layer was relaxed with about 14 Å of vacuum between its images, keeping its symmetry, and wasn't tested for distortions or unstable vibrations. Its cell is converged to about 0.3% by its stress, with any steps made between relaxations in fixed cells.", "The space group and the ground state are the bulk crystal's, as are the sizes of the errors in the later notes, though their warnings about the method hold for the layer too.", "The remaining notes are on the crystal's structure and ground state.", "Without a U, r²SCAN+rVV10 can turn an insulating sulfide or selenide with moments into a metal, as r²SCAN did GaV₄S₈ in our tests, though most such metals had no gap in HSE06 either.", "r²SCAN+rVV10 can give a metal moments that are too large, or that the real one lacks, and can choose the wrong order.", "r²SCAN puts the magnetic metals Cr, Fe and Co too low in energy beside many of their compounds, so this crystal's energy above the hull may be too high."], "caution": "Some of these results are doubtful; see the notes after them.", "structure": {"free_layer": {"layer_group_in_its_standard_setting": "p-4m2", "cell": {"a": 4.037, "b": 4.037, "gamma": 90.0}, "columns": ["element", "x", "y", "height_Å", "moment_within_its_sphere_μB"], "atoms": [["Co", 0.0, 0.0, 0.0, -2.1], ["Mn", 0.5, 0.5, 0.0, 3.97], ["Se", 0.5, 0.0, -1.412, -0.05], ["Se", 0.0, 0.5, 1.412, -0.05]], "relaxed_in": "r²SCAN+rVV10"}, "bulk_crystal": {"cell": {"a": 4.071, "c": 5.292}, "sites": [["Co", "1a", 0, 0, 0], ["Mn", "1b", 0.5, 0.5, 0], ["Se", "2g", 0, 0.5, 0.2631]], "relaxed_in": "r²SCAN+rVV10", "starting_structure": "a calculated one from the Alexandria database"}}, "values": {"exfoliation_energy_meV_per_Å2": 19.2, "exfoliation_energy_meV_per_atom": 80, "layer_band_gap_eV": 0.0, "layer_states_at_fermi_level_per_eV_per_atom": 0.25, "layer_band_overlap_eV": 0.23, "layer_gap_of_one_spin_eV": 2.15, "layer_work_function_eV": 5.05, "layer_magnetic_order": "ferrimagnetic", "layer_net_moment_μB_per_formula_unit": 2.0, "layer_thickness_between_outermost_nuclei_Å": 2.82, "layer_strain_when_freed_percent": -0.8, "layer_spacing_in_the_crystal_Å": 5.29, "shortest_contact_between_layers_Å": 3.82}, "ground_state": {"method": "r²SCAN+rVV10", "program": "dft", "energy_above_hull_meV_per_atom": 111, "magnetic_order": "ferrimagnetic"}, "notes_on_the_results": {"notes": ["The layer's bands overlap only slightly, and the method makes gaps too narrow, so the real layer may have one.", "The layer is a half-metal, whose Fermi level lies in the gap of one spin.", "The remaining notes are on the crystal's structure and ground state.", "The crystal's relaxation moved far from the starting structure.", "Another structure of this formula, one from the Materials Project in space group P-3m1, lies 41 meV per atom below the crystal."]}, "run_times": {"this_property": ["r²SCAN+rVV10 single point, 2 runs (4 atoms, 2,548 k-points, spin-polarised): 16 to 37 s each on 16 vCPUs (AMD EPYC).", "r²SCAN+rVV10 single point, 2 runs (4 atoms, 196 k-points, spin-polarised, cell with vacuum): 24 to 29 s each on 4 vCPUs (AMD EPYC).", "r²SCAN+rVV10 relaxation in a fixed cell, 3 runs (4 atoms, 196 k-points, spin-polarised, cell with vacuum, 3 steps): 11 to 12 s each on 16 vCPUs (AMD EPYC), summing to 34 s.", "r²SCAN+rVV10 single point with band energies, 2 runs (4 atoms, 196 k-points, spin-polarised, cell with vacuum): 21 s (bands at 103 k-points) and 42 s (bands at 275 k-points) on 16 vCPUs (AMD EPYC).", "r²SCAN+rVV10 single point with band energies, 2 runs (4 atoms, 196 k-points, spin-polarised, cell with vacuum): 27 s (bands at 13 k-points) and 28 s (bands at 24 k-points) on 4 vCPUs (AMD EPYC).", "Together these used 47 vCPU-minutes."]}}